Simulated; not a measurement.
{"series": "Ions by the loss of Br from SiFₙClBr, in the gas", "what_changes": "the number of F ligands, n", "about": "These values are gathered from the members' own records, and the series may have further members that aren't given here. A pair of members is compared in the methods that have both. The methods disagree on it if two put it in opposite orders, each by more than any stated margin, and it's otherwise too close to tell if one is within that margin. Signs are counted likewise. A percentage is null where the mean size is within the margin. Agreement between methods doesn't show that they're right.", "quantities": [{"quantity": "the threshold at 0 K of dissociative attachment, with the electron on what is lost, in eV", "methods_and_checks": ["A threshold is the least energy that an electron has to bring for the parts at rest, with no barrier or resonance calculated, and a negative one means that the step gives out energy. Single points in PySCF, in a triple-zeta basis with diffuse functions (quadruple zeta for CCSD(T)), on ωB97X-D3(BJ) structures, with a shared spin–orbit shift and, unless the value is vertical, zero-point energy. A member may never have been made. Each ion has the lowest form that any start reached. Other isomers weren't searched for, and may lie lower. Thresholds of attachment aren't checked against measurements."], "members": [{"member": "e⁻ + SiClBr → SiCl + Br⁻", "ωB97M-V": 0.52, "PBE0-D3(BJ)": 0.47, "r²SCAN-D4": 0.45, "B2GP-PLYP-D3(BJ)": 0.46, "CCSD(T)": 0.42}, {"member": "e⁻ + SiFClBr → SiFCl + Br⁻", "ωB97M-V": -1.4, "PBE0-D3(BJ)": -1.02, "r²SCAN-D4": -0.92, "B2GP-PLYP-D3(BJ)": -1.17, "CCSD(T)": -1.29}, {"member": "e⁻ + SiF2ClBr → SiF2Cl + Br⁻", "ωB97M-V": 0.91, "PBE0-D3(BJ)": 0.8, "r²SCAN-D4": 0.74, "B2GP-PLYP-D3(BJ)": 0.85, "CCSD(T)": 0.89}], "agreement": {"margin": 0.05, "all methods": {"on_each_member's_sign": {"agree": 3, "disagree": 0}, "on_each_pair's_order": {"agree": 3, "disagree": 0}}, "PBE0-D3(BJ) against ωB97M-V": {"on_each_member's_sign": {"agree": 3, "disagree": 0}, "on_each_pair's_order": {"agree": 3, "disagree": 0}, "mean_difference": 0.0733, "mean_absolute_difference_as_percent_of_the_mean_size": 19.1, "mean_absolute_difference_in_changes_between_members_as_percent_of_their_mean_size": 21.2}, "r²SCAN-D4 against ωB97M-V": {"on_each_member's_sign": {"agree": 3, "disagree": 0}, "on_each_pair's_order": {"agree": 3, "disagree": 0}, "mean_difference": 0.08, "mean_absolute_difference_as_percent_of_the_mean_size": 25.4, "mean_absolute_difference_in_changes_between_members_as_percent_of_their_mean_size": 28.1}, "B2GP-PLYP-D3(BJ) against ωB97M-V": {"on_each_member's_sign": {"agree": 3, "disagree": 0}, "on_each_pair's_order": {"agree": 3, "disagree": 0}, "mean_difference": 0.0367, "mean_absolute_difference_as_percent_of_the_mean_size": 12.4, "mean_absolute_difference_in_changes_between_members_as_percent_of_their_mean_size": 12.6}, "CCSD(T) against ωB97M-V": {"on_each_member's_sign": {"agree": 3, "disagree": 0}, "on_each_pair's_order": {"agree": 3, "disagree": 0}, "mean_difference": -0.00333, "mean_absolute_difference_as_percent_of_the_mean_size": 8.1, "mean_absolute_difference_in_changes_between_members_as_percent_of_their_mean_size": 9.1}}}, {"quantity": "the threshold at 0 K of dissociative ionisation, in eV", "methods_and_checks": ["A threshold is the least energy that an electron has to bring for the parts at rest, with no barrier or resonance calculated, and a negative one means that the step gives out energy. Single points in PySCF, in a triple-zeta basis with diffuse functions (quadruple zeta for CCSD(T)), on ωB97X-D3(BJ) structures, with a shared spin–orbit shift and, unless the value is vertical, zero-point energy. A member may never have been made. Each ion has the lowest form that any start reached. Other isomers weren't searched for, and may lie lower. The check that follows covers only the members that are marked as within it. On 16 measured thresholds of dissociative ionisation (of halomethanes, three hydrides and three carbonyls), ωB97M-V is off by a mean of 0.25 eV (2.1%), which passes the limit of 3% that was set beforehand, as do its trends."], "members": [{"member": "e⁻ + SiClBr → SiCl⁺ + Br + 2 e⁻", "ωB97M-V": 10.87, "PBE0-D3(BJ)": 11.18, "r²SCAN-D4": 11.26, "B2GP-PLYP-D3(BJ)": 10.97, "CCSD(T)": 10.98}, {"member": "e⁻ + SiFClBr → SiFCl⁺ + Br + 2 e⁻", "ωB97M-V": 11.95, "PBE0-D3(BJ)": 12.2, "r²SCAN-D4": 12.22, "B2GP-PLYP-D3(BJ)": 12.06, "CCSD(T)": 12.09}, {"member": "e⁻ + SiF2ClBr → SiF2Cl⁺ + Br + 2 e⁻", "ωB97M-V": 12.59, "PBE0-D3(BJ)": 12.73, "r²SCAN-D4": 12.76, "B2GP-PLYP-D3(BJ)": 12.62, "CCSD(T)": 12.67}], "agreement": {"margin": 0.05, "all methods": {"on_each_member's_sign": {"agree": 3, "disagree": 0}, "on_each_pair's_order": {"agree": 3, "disagree": 0}}, "PBE0-D3(BJ) against ωB97M-V": {"on_each_member's_sign": {"agree": 3, "disagree": 0}, "on_each_pair's_order": {"agree": 3, "disagree": 0}, "mean_difference": 0.233, "mean_absolute_difference_as_percent_of_the_mean_size": 2.0, "mean_absolute_difference_in_changes_between_members_as_percent_of_their_mean_size": 9.9}, "r²SCAN-D4 against ωB97M-V": {"on_each_member's_sign": {"agree": 3, "disagree": 0}, "on_each_pair's_order": {"agree": 3, "disagree": 0}, "mean_difference": 0.277, "mean_absolute_difference_as_percent_of_the_mean_size": 2.3, "mean_absolute_difference_in_changes_between_members_as_percent_of_their_mean_size": 12.8}, "B2GP-PLYP-D3(BJ) against ωB97M-V": {"on_each_member's_sign": {"agree": 3, "disagree": 0}, "on_each_pair's_order": {"agree": 3, "disagree": 0}, "mean_difference": 0.08, "mean_absolute_difference_as_percent_of_the_mean_size": 0.7, "mean_absolute_difference_in_changes_between_members_as_percent_of_their_mean_size": 4.7}, "CCSD(T) against ωB97M-V": {"on_each_member's_sign": {"agree": 3, "disagree": 0}, "on_each_pair's_order": {"agree": 3, "disagree": 0}, "mean_difference": 0.11, "mean_absolute_difference_as_percent_of_the_mean_size": 0.9, "mean_absolute_difference_in_changes_between_members_as_percent_of_their_mean_size": 3.5}}}, {"quantity": "the threshold at 0 K of dissociative attachment, with the electron on what remains, in eV", "methods_and_checks": ["A threshold is the least energy that an electron has to bring for the parts at rest, with no barrier or resonance calculated, and a negative one means that the step gives out energy. Single points in PySCF, in a triple-zeta basis with diffuse functions (quadruple zeta for CCSD(T)), on ωB97X-D3(BJ) structures, with a shared spin–orbit shift and, unless the value is vertical, zero-point energy. A member may never have been made. Each ion has the lowest form that any start reached. Other isomers weren't searched for, and may lie lower. Thresholds of attachment aren't checked against measurements."], "members": [{"member": "e⁻ + SiClBr → SiCl⁻ + Br", "ωB97M-V": 2.64, "PBE0-D3(BJ)": 2.43, "r²SCAN-D4": 2.41, "B2GP-PLYP-D3(BJ)": 2.53, "CCSD(T)": 2.46}, {"member": "e⁻ + SiFClBr → SiFCl⁻ + Br", "ωB97M-V": 1.16, "PBE0-D3(BJ)": 1.34, "r²SCAN-D4": 1.47, "B2GP-PLYP-D3(BJ)": 1.32, "CCSD(T)": 1.24}, {"member": "e⁻ + SiF2ClBr → SiF2Cl⁻ + Br", "ωB97M-V": 1.38, "PBE0-D3(BJ)": 1.54, "r²SCAN-D4": 1.67, "B2GP-PLYP-D3(BJ)": 1.53, "CCSD(T)": 1.52}], "agreement": {"margin": 0.05, "all methods": {"on_each_member's_sign": {"agree": 3, "disagree": 0}, "on_each_pair's_order": {"agree": 3, "disagree": 0}}, "PBE0-D3(BJ) against ωB97M-V": {"on_each_member's_sign": {"agree": 3, "disagree": 0}, "on_each_pair's_order": {"agree": 3, "disagree": 0}, "mean_difference": 0.0433, "mean_absolute_difference_as_percent_of_the_mean_size": 10.6, "mean_absolute_difference_in_changes_between_members_as_percent_of_their_mean_size": 26.4}, "r²SCAN-D4 against ωB97M-V": {"on_each_member's_sign": {"agree": 3, "disagree": 0}, "on_each_pair's_order": {"agree": 3, "disagree": 0}, "mean_difference": 0.123, "mean_absolute_difference_as_percent_of_the_mean_size": 16.0, "mean_absolute_difference_in_changes_between_members_as_percent_of_their_mean_size": 36.5}, "B2GP-PLYP-D3(BJ) against ωB97M-V": {"on_each_member's_sign": {"agree": 3, "disagree": 0}, "on_each_pair's_order": {"agree": 3, "disagree": 0}, "mean_difference": 0.0667, "mean_absolute_difference_as_percent_of_the_mean_size": 8.1, "mean_absolute_difference_in_changes_between_members_as_percent_of_their_mean_size": 18.2}, "CCSD(T) against ωB97M-V": {"on_each_member's_sign": {"agree": 3, "disagree": 0}, "on_each_pair's_order": {"agree": 3, "disagree": 0}, "mean_difference": 0.0133, "mean_absolute_difference_as_percent_of_the_mean_size": 7.7, "mean_absolute_difference_in_changes_between_members_as_percent_of_their_mean_size": 21.6}}}]}